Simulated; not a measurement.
{"formula": "FeRh6Cu", "space_group": "P4/mmm", "property": "electric field gradients and quadrupole couplings", "method": {"name": "r²SCAN", "program": "dft", "known_error": "In our tests on 74 crystals, none a known magnet or with a U, 83 quadrupole couplings lay typically 10% from the measured ones, but small ones can be far off, and in four salts with nearly degenerate d orbitals Fe's Mössbauer splittings were mostly 1.6 to 3 times too large."}, "notes": ["The gradients are those of the magnetic state, whose order, uneven filling of the orbitals or slight distortion can give a site a gradient or an asymmetry that the structure's symmetry forbids.", "The remaining notes are on the crystal's structure and ground state.", "r²SCAN puts the magnetic metals Cr, Fe and Co too low in energy beside many of their compounds, so one that has been made can seem unstable, most of all where that element is among its competing phases.", "r²SCAN can give a metal moments that are too large, or that the real one lacks, and can choose the wrong order."], "caution": "Some of these results are doubtful; see the notes after them.", "structure": {"cell": {"a": 3.773, "c": 7.533}, "sites": [["Fe", "1a", 0, 0, 0], ["Rh", "1c", 0.5, 0.5, 0], ["Rh", "1d", 0.5, 0.5, 0.5], ["Rh", "4i", 0, 0.5, 0.2493], ["Cu", "1b", 0, 0, 0.5]], "relaxed_in": "r²SCAN", "starting_structure": "a calculated one from the Alexandria database"}, "values": {"sites": null}, "ground_state": {"method": "r²SCAN", "program": "dft", "energy_above_hull_meV_per_atom": 51, "magnetic_order": "ferromagnetic"}, "notes_on_the_results": {"notes": ["The gradients are for atoms at rest. Vzz is the tensor's principal value of largest size, in 10²¹ V/m², and η its asymmetry. C_Q is the size of eQVzz/h, for ⁶³Cu, which has spin 3/2 and Q = −220 mb (Stone, IAEA, INDC(NDS)-0833, 2021). A site's number counts its element's sites in the structure's order. None is given as a value, since a gradient at Cu didn't settle.", "The gradient at Cu didn't settle, since its Vzz of about −0.13 changes by 0.04 on a coarser mesh of k-points.", "Vzz at other sites: Fe −1.10, Rh1 +0.03, Rh2 +3.19, Rh3 +1.18.", "At another element's site that isn't called unsure, a coarser mesh of k-points may change the gradient by up to a quarter, or by 0.04 × 10²¹ V/m² where it is small."]}, "run_times": {"this_property": ["r²SCAN single point with electric field gradients, 2 runs (8 atoms, spin-polarised): 38 s (1,728 k-points) and 60 s (3,584 k-points) on 16 vCPUs (AMD EPYC)."]}}